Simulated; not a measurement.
{"formula": "Ga2AsP", "space_group": "P-4m2", "property": "point defect", "of": {"defect": "Mn on Ga's site"}, "method": {"name": "HSE06 supercell at one k-point, with the atoms held where r²SCAN left them after a search in PBEsol, and corrected for its size", "program": "VASP 6.6.1, with our DFT code for the band gap and the permittivities, and pydefect 0.10.1 for the correction", "known_error": "Twelve levels of V to Ni in five semiconductors, none an oxide or halide, lay 0.2 eV too near the valence band on average and up to 0.75."}, "notes": ["Where Mn has a partly filled d or f shell, its levels are less sure, since its structures and spins are r²SCAN's, and a hybrid too can misplace such a shell.", "Only the nearest neighbours are listed, so longer bonds may be left out.", "The remaining notes are on the crystal's structure and ground state.", "The gap in r²SCAN is typically 20 to 30% too narrow, by our tests."], "caution": "Some of these results are doubtful; see the notes after them.", "values": {"host_band_gap_eV": 1.89, "stable_charges": [0, -1], "transition_levels": [{"charges": "0/-1", "above_valence_band_eV": 0.37, "below_conduction_band_eV": 1.53}]}, "structure": {"cell": {"a": 3.929, "c": 5.559}, "sites": [["Ga", "2g", 0, 0.5, 0.2585], ["As", "1a", 0, 0, 0], ["P", "1c", 0.5, 0.5, 0.5]], "relaxed_in": "r²SCAN", "starting_structure": "an ordered model of a disordered alloy, made by putting other elements into a structure from the Materials Project or the Crystallography Open Database and relaxing it with the learned potential PET-OMat"}, "ground_state": {"method": "r²SCAN", "program": "our DFT code", "energy_above_hull_meV_per_atom": 8, "magnetic_order": "none"}, "notes_on_the_results": {"notes": ["Charges from +4 to −2 were calculated, in a supercell of 48 atoms whose images lie 10.4 Å apart. There, at one mean-value k-point, away from Γ, VASP relaxed 36 defect structures with PBEsol, and then, with r²SCAN, the best at each charge that the defect held. A relaxation stops, often at its first step in the second functional, once it is predicted to gain under 4 meV more in the first or 8 meV in the second, and that gain is counted. One that runs out of steps may have up to 50 meV left. The size correction (after Kumagai and Oba) uses a static permittivity of 12.3.", "VASP then ran HSE06 on three of the defect's structures and on the perfect cell, with the atoms held. Those are the states that were stable in r²SCAN or might become so, and the hybrid hasn't tested any other charge. The valence-band top is the perfect cell's highest level, moved by r²SCAN's step from its k-point to the true top, and the gap of 1.9 eV is HSE06's by our DFT code.", "As the Fermi level rises through the gap, the defect's charge goes from 0 to −1. (0/−1) lies 0.37 eV above the valence-band top and 1.53 eV below the conduction-band bottom. No positive state was found to be stable in the gap (though the crossing (+1/0) lies only 0.31 eV inside the valence band).", "Counting from the valence-band top, the study from r²SCAN's energies, in the same gap, has (0/−1) at 0.49 eV.", "At a charge of 0, with four unpaired electrons and 89% of the atoms' spin on one Mn, it has 2 P at 2.39 Å and 2 As at 2.46 Å, where Ga had 2 P at 2.38 Å and 2 As at 2.43 Å. At a charge of −1, with five unpaired electrons and 95% of the atoms' spin on one Mn, it has 2 P at 2.40 Å and 2 As at 2.49 Å, where Ga had 2 P at 2.38 Å and 2 As at 2.43 Å.", "Another form of this crystal is 4 meV per atom lower, so this one may be unstable to a distortion that this supercell can't hold."]}, "run_times": {"this_property": ["Our DFT code, r²SCAN single point (4 atoms, 96 k-points): 5 s on 4 vCPUs (AMD EPYC).", "Our DFT code, HSE06 single point with band energies (4 atoms, 108 k-points, bands at 1 k-point): 13 s on 16 vCPUs (AMD EPYC).", "Our DFT code, r²SCAN single point with band energies (4 atoms, 216 k-points, bands at 4 k-points): 7 s on 4 vCPUs (AMD EPYC).", "Our DFT code, r²SCAN DFPT Γ-point phonons, permittivity and Born charges with their ground state (4 atoms, 245 k-points, 1,183-point k-mesh for the density and further k-points of its own for the field's response): 41 s on 4 vCPUs (AMD EPYC).", "pydefect, finite-size charge corrections, 36 runs: 2 to 4 s each on 4 vCPUs, summing to 79 s.", "Its runs, timed or not, include those on the perfect crystal, and the semilocal search for the defect's structures."]}}